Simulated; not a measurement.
{"formula": "ScCm(BO3)2", "space_group": "R-3", "property": "refractive index and optical absorption", "method": {"name": "r²SCAN by independent particles, moved to HSE06's gap, without excitons, local fields, phonons or spin–orbit coupling", "program": "dft", "known_error": "We have no test on magnets, and in our tests on 54 other crystals with direct gaps over 1.2 eV, it missed the refractive index measured below the gap by 3% on average."}, "notes": ["In a magnet one shift for all transitions is crude, and those within an ion's own shell, which colour many such crystals, are missing. If p, d or f levels of Cm form a band edge, spin–orbit coupling mixes them, which can brighten a weak or forbidden transition, though not one that parity forbids, and can shrink the spread between polarisations. r²SCAN misplaces the f levels of Cm, so the transitions from or to them are unreliable.", "Spin–orbit coupling, which is left out, narrows the band gap by an estimated 0.42 eV, and may move the onsets by as much.", "The onsets share the error of HSE06's gap. We have no test on such magnets, and in our tests on four magnetic dioxides of actinides HSE06 missed the measured gap by 0.3 eV on average.", "Coordinates of k are in the reciprocal axes of the conventional cell.", "The remaining notes are on the crystal's structure and ground state.", "Nearly all the compounds of Cm from which the hull is built are copies of like elements' compounds, so a missing competing phase is likelier than usual.", "The gap in r²SCAN is typically 20 to 30% too narrow, by our tests.", "With spin–orbit coupling a gap in r²SCAN is usually too narrow, so it needn't be nearer the real one than the gap without.", "r²SCAN can choose the wrong magnetic order, or give one to a crystal that really has none."], "caution": "The crystal's structure or ground state is in some doubt; see the notes after the results.", "structure": {"cell": {"a": 4.936, "c": 16.248}, "sites": [["Sc", "3a", 0, 0, 0], ["Cm", "3b", 0, 0, 0.5], ["B", "6c", 0, 0, 0.2571], ["O", "18f", 0.0327, 0.2938, 0.7446]], "relaxed_in": "r²SCAN", "starting_structure": "a guess, made by putting other elements into another crystal's structure, with its cell estimated from like compounds, by learned potentials and a fit to DFT's volumes"}, "values": {"refractive_index_at_long_wavelengths": 1.82, "electronic_permittivity": 3.33, "refractive_index_at_589_nm": 1.85, "refractive_index_at_589_nm_by_polarisation": {"across c": 1.87, "along c": 1.81}, "birefringence_at_long_wavelengths": 0.057, "birefringence_at_589_nm": 0.059, "abbe_number": 54, "onset_of_direct_absorption_at_1_per_μm_eV": 6.2, "onset_above_band_gap_eV": 0.2, "onset_of_direct_absorption_at_10_per_μm_eV": 6.56, "direct_absorption_at_589_nm_per_μm": 0, "efficiency_of_an_ideal_solar_cell_0.5_μm_thick_by_direct_absorption_percent": 0.0}, "ground_state": {"method": "r²SCAN", "program": "dft", "energy_above_hull_meV_per_atom": 11, "magnetic_order": "ferromagnetic", "kind_of_order_is_decided_in_this_method": false}, "notes_on_the_results": {"notes": ["Every transition is moved up by 1.60 eV, which makes the least direct gap 5.99 eV, as in HSE06. That is also its band gap.", "The transition across r²SCAN's least direct gap, at the zone-boundary point k = (0, 0.5, 1), is weak: its Kane energy 2|p|²/m is 0.21 eV, as a mean over polarisations (0.07 across c and 0.49 along c). The first transition at that point whose mean Kane energy is 1 eV or more lies 1.53 eV higher.", "Some polarisation reaches 1 per μm at 6.03 eV, and at 6.39 eV all of them do, a spread of 0.36 eV. By axis, it is first reached at 6.39 eV across c and 6.03 eV along c.", "Up to 13 eV, the mean ε₂, smoothed by 0.1 eV, has peaks of 3.9 at 8.6 eV, 3.8 at 10.3 eV and 4.2 at 11.9 eV.", "The remaining notes are on the crystal's structure and ground state.", "The magnetic order is undecided, since the lowest states are too close to rank with confidence.", "The gap depends on the order: in r²SCAN and on the same k-points, another state, with opposed spins and no net moment, has a gap that is 0.12 eV wider."]}, "run_times": {"this_property": ["HSE06 single point with band energies (10 atoms, 4×4×4 k-mesh, bands at 1 k-point, spin-polarised): 35 s on 16 vCPUs (Intel Xeon).", "r²SCAN single point with independent-particle optics, 2 runs (10 atoms, 8×8×8 k-mesh, spin-polarised): 34 s (1 k-point for the optics, 34 empty bands) and 4.6 min (44 empty bands, k·p interpolation between the k-points) on 16 vCPUs (Intel Xeon).", "Together these used 91 vCPU-minutes."]}}